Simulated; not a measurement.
{"formula": "HfZrAu", "space_group": "P4/mmm", "property": "Mössbauer parameters", "of": {"nucleus": "197Au"}, "method": {"name": "r²SCAN", "program": "dft", "known_error": "Those of linear gold(I) were 11 to 38% too small, and those of square-planar gold(III) up to 1.9 mm/s off, most of all where the measured one is near zero."}, "notes": ["Spin–orbit coupling is left out, which can move the gradients at and beside Hf and Au. In our tests it moved some heavy elements' by next to nothing, and Bi's in Bi₂Se₃ by over half.", "The line was fitted to shifts from −1.47 to +2.45 mm/s, so one outside that range may be further off."], "values": {"sites": {"Au1": {"isomer_shift_mm_per_s": null, "quadrupole_splitting_mm_per_s": -2.29, "Vzz_1e21_V_per_m2": -21.6, "asymmetry": 0, "Vzz_axis": "along c"}, "Au2": {"isomer_shift_mm_per_s": null, "quadrupole_splitting_mm_per_s": -2.54, "Vzz_1e21_V_per_m2": -23.9, "asymmetry": 0, "Vzz_axis": "along c"}}}, "structure": {"cell": {"a": 3.261, "c": 11.69}, "sites": [["Hf", "2g", 0, 0, 0.341], ["Zr", "2h", 0.5, 0.5, 0.1629], ["Au", "1a", 0, 0, 0], ["Au", "1d", 0.5, 0.5, 0.5]], "relaxed_in": "r²SCAN", "starting_structure": "a calculated one from the Open Quantum Materials Database"}, "ground_state": {"method": "r²SCAN", "program": "dft", "energy_above_hull_meV_per_atom": 5, "magnetic_order": "none"}, "notes_on_the_results": {"notes": ["The parameters are for atoms at rest. Velocities are for the γ ray of 77.3 keV. The splitting has the sign of eQVzz, for the ground level's tabulated quadrupole moment Q of +547 mb (Stone, IAEA, INDC(NDS)-0833, 2021). A site's number counts its element's sites in the structure's order.", "At Au1 the isomer shift comes out as +5.43 mm/s.", "At Au2 the isomer shift comes out as +5.47 mm/s.", "By Löwdin's projections in the DFT code, Au1's d orbitals hold 9.58 electrons, and dxy + dx²−y² − (dxz + dyz)/2 − dz² is 0.00, with z along the axis of Vzz; Au2's d orbitals hold 9.53 electrons, and dxy + dx²−y² − (dxz + dyz)/2 − dz² is 0.00, with z along the axis of Vzz. These counts move charge from anions to cations, so they compare only between sites with like neighbours, and to about 0.03 electron. A positive imbalance makes Vzz more positive, but uneven p orbitals, which aren't counted, often outweigh it.", "The isomer shift is against a source in Pt, from the density at the nucleus by a straight line that is fitted to the measured shifts of 12 sites. It misses those by nearly a fifth of their range, so the shift isn't given as a value.", "The remaining notes are on the crystal's structure and ground state.", "The crystal lies 5 meV per atom above another structure of this formula, one from OQMD in space group I4mm."]}, "run_times": {"this_property": ["r²SCAN single point with electric field gradients (6 atoms, 3,240 k-points): 3.0 min on 4 vCPUs (Intel Xeon).", "r²SCAN single point with electric field gradients on a coarser k-mesh as a check (6 atoms, 1,536 k-points): 73 s on 4 vCPUs (Intel Xeon).", "r²SCAN single point (6 atoms, 726 k-points): 16 s on 4 vCPUs (AMD EPYC).", "Together these used 18 vCPU-minutes."]}}